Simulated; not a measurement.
{"formula": "RaAgAmTe3", "space_group": "Cmcm", "property": "relaxed structure and formation energy", "method": {"name": "r²SCAN+rVV10", "program": "dft", "known_error": "On compounds of Pa to Cm in our tests, with or without rVV10, it missed over 50 measured formation enthalpies by 0.07 to 0.08 eV per atom and 147 volumes by 2.2% on average."}, "notes": ["DFT took every step of the relaxation. No distortion of lower symmetry was looked for, except any that an order of spins or orbitals brings, so the crystal may be unstable against one.", "The values with spin–orbit coupling rest on a further run, with no atom moved and the spins started along c. All the others leave it out. With Pa to Cm we haven't tested the coupling's effect on the formation energy against measurement, and it can differ much between functionals and between programs.", "The hull is built from a list of measured and predicted phases of these elements, in the same method. Most of those were relaxed by a learned potential and then loosely by DFT, which in a few left the potential's cell as it was.", "In our tests the cohesive energies of 22 transition metals missed by 0.4 eV per atom on average, and a compound carries its elements' errors in proportion.", "In our tests the cohesive energies of Th to Cm missed by up to 1 eV per atom.", "The density takes Am's mass number as 243.", "The states at the Fermi level are averaged over about 0.1 eV.", "A label such as Te1 counts that element's sites, in the structure's order.", "Our list of phases has no other structure of this formula, so none was compared.", "Nearly all the compounds of Am and Ra from which the hull is built are copies of like elements' compounds, so a missing competing phase is likelier than usual.", "A partly filled 5f shell has several states in r²SCAN, and a calculation can end in one that is up to 0.1 eV per atom above the lowest, with another gap and another ranking of the magnetic orders. In our tests, r²SCAN's volumes for metals with moments on americium ran from 4 to 15% too large. In our tests against measurement, r²SCAN bound trivalent americium too weakly, by about 0.8 eV for each Am atom, and tetravalent by 0.4. So it can make americium divalent where it really isn't.", "The moments on americium are the spins alone, without the orbital moment. In trivalent americium, the usual kind, the orbital moment cancels the spin, so americium may really have no moment.", "Radium and americium have no stable isotopes, so this crystal is radioactive.", "DFT can miss strong correlation in the 5f bands of americium, so the real states at the Fermi level may be quite different.", "r²SCAN+rVV10 can give a metal moments that are too large, or that the real one lacks, and can choose the wrong order."], "caution": "Some of these results are doubtful; see the notes after them.", "values": {"formation_energy_eV_per_atom": -1.329, "energy_above_hull_meV_per_atom": 0, "cohesive_energy_eV_per_atom": 3.82, "band_gap_eV": 0.0, "states_at_fermi_level_per_eV_per_atom": 0.51, "unenhanced_sommerfeld_coefficient_mJ_per_K2_per_mol_of_atoms": 1.19, "density_g_per_cm3": 7.84, "volume_Å3_per_atom": 33.89, "magnetic_order": "antiferromagnetic", "kind_of_order_is_decided_in_this_method": false, "net_moment_μB_per_formula_unit": 0.0, "formation_energy_with_spin_orbit_eV_per_atom": -1.336, "band_gap_with_spin_orbit_eV": 0.0, "states_at_fermi_level_with_spin_orbit_per_eV_per_atom": 0.65, "dimensions_of_bonding": 3, "is_polar": false, "nearest_neighbours_Å": {"Ag–Te": 2.8, "Am–Te": 3.12, "Ra–Te": 3.55}, "neighbours": {"Ag": "4 Te (2 at 2.80 and 2 at 2.82 Å) [AgTe₄ tetrahedron]", "Ra": "8 Te (2 at 3.55, 4 at 3.65 and 2 at 3.92 Å)", "Am": "6 Te (2 at 3.12 and 4 at 3.18 Å) [AmTe₆ octahedron, angles 87 to 93°]", "Te1": "2 Ag at 2.82 Å (110° apart), 2 Am at 3.12 Å and 2 Ra at 3.55 Å", "Te2": "1 Ag at 2.80 Å, 2 Am at 3.18 Å and 3 Ra (2 at 3.65 and 1 at 3.92 Å)"}, "shortest_distances_of_other_pairs_Å": {"Ag–Am": 3.75, "Ag–Ra": 3.99}, "lowest_mixture_of_other_formulas": [{"formula": "RaAg2Te2", "space_group": "Pnma", "share_of_atoms": 0.417, "formation_energy_eV_per_atom": -0.886, "structure_is_by_analogy": true}, {"formula": "Am3Te4", "space_group": "I-43d", "share_of_atoms": 0.292, "formation_energy_eV_per_atom": -1.543, "structure_is_by_analogy": true}, {"formula": "RaTe", "space_group": "Fm-3m", "share_of_atoms": 0.167, "formation_energy_eV_per_atom": -1.994, "structure_is_by_analogy": true}, {"formula": "AmTe2", "space_group": "P4/nmm", "share_of_atoms": 0.125, "formation_energy_eV_per_atom": -1.253, "structure_is_by_analogy": true}], "energy_above_that_mixture_meV_per_atom": -20}, "structure": {"cell": {"a": 4.616, "b": 15.132, "c": 11.645}, "sites": [["Ag", "4c", 0, 0.4672, 0.25], ["Ra", "4c", 0, 0.7523, 0.25], ["Am", "4a", 0, 0, 0], ["Te", "4c", 0, 0.0737, 0.25], ["Te", "8f", 0, 0.3611, 0.0526]], "relaxed_in": "r²SCAN+rVV10", "before_relaxation": {"source": "a guess, made by putting other elements into another crystal's structure, with its cell estimated from like compounds, by learned potentials and a fit to DFT's volumes", "space_group": "Cmcm", "cell": {"a": 4.679, "b": 15.424, "c": 11.77}, "sites": [["Ag", "4c", 0, 0.4716, 0.25], ["Ra", "4c", 0, 0.7547, 0.25], ["Am", "4a", 0, 0, 0], ["Te", "4c", 0, 0.0822, 0.25], ["Te", "8f", 0, 0.3599, 0.0575]]}}, "notes_on_the_results": {"notes": ["Through its 4 Te, Ag shares edges with 3 Ra and 4 Am, and corners with 2 Ag (Ag–Te–Ag 110°) and 4 Ra. Through its 8 Te, Ra shares faces with 2 Ra, edges with 3 Ag, 4 Ra and 6 Am, and corners with 4 Ag and 4 Am. Through its 6 Te, Am shares edges with 4 Ag, 6 Ra and 2 Am, and corners with 4 Ra and 2 Am (Am–Te–Am 138°).", "The formation energy is relative to fcc Ag, bcc Ra, double hcp Am (antiferromagnetic in r²SCAN+rVV10, unlike the real metal) and trigonal Te.", "The relaxed crystal is itself among the listed phases, one built by analogy with a form of BaYAgTe₃.", "The magnetic order is undecided, since the lowest states are too close to rank with confidence."]}, "run_times": {"relaxation_and_ground_state": ["r²SCAN+rVV10 single point (12 atoms, 24 k-points, spin-polarised): 82 s on 4 vCPUs (AMD EPYC).", "r²SCAN+rVV10 single point, 11 runs (spin-polarised): from 27 s (12 atoms, 96 k-points, light settings) to 8.8 min (24 atoms, 144 k-points) on 16 vCPUs, summing to 28 min.", "r²SCAN+rVV10 relaxation, 2 runs (spin-polarised): 4.0 min (12 atoms, 96 k-points, 11 steps) and 7.2 min (24 atoms, 60 k-points, 4 steps) on 16 vCPUs.", "r²SCAN+rVV10 single point with band energies (24 atoms, 144 k-points, bands at 74 k-points, spin-polarised): 9.9 min on 16 vCPUs (Intel Xeon).", "r²SCAN+rVV10 single point with density of states (24 atoms, 32 k-points, 256-point k-mesh for the density of states, spin-polarised): 4.1 min on 16 vCPUs (Intel Xeon).", "r²SCAN+rVV10+SOC single point with density of states (24 atoms, 32 k-points, 256-point k-mesh for the density of states): 48 min on 16 vCPUs (Intel Xeon).", "Together these used 27 vCPU-hours."]}}